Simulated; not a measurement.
{"formula": "CaZrSi2O7", "space_group": "C2", "property": "point defect", "of": {"defect": "Tm on Ca's site"}, "method": {"name": "r²SCAN supercell at one k-point, searched from several starting structures in PBEsol, corrected for its size, and set against HSE06's band edges, with the 4f electrons of Tm held in the core, as many as Tm³⁺ has", "program": "VASP 6.6.1, with our DFT code for the band edges and the permittivity, and pydefect 0.10.1 for the correction", "known_error": "This sort of defect wasn't checked systematically, but donors' levels deeper than 0.1 eV were 0.4 eV from measured ones on average, and anion vacancies' 0.6 eV; any level at which the 4f shell of Tm gains or loses an electron is missing, and so is any charge that needs one; formation energies were 0.5 eV off for Schottky and Frenkel pairs, nearly all in halides, and a like calculation of neutral oxygen vacancies was 0.8 eV off."}, "notes": ["Charges from +1 to −1 were calculated, in a supercell of 88 atoms whose images lie 10.5 Å apart. There, at one mean-value k-point, away from Γ, VASP relaxed ten defect structures with PBEsol, and then, with r²SCAN, the best at each charge that the defect held. A relaxation stops, often at its first step in the second functional, once it is predicted to gain under 4 meV more in the first or 8 meV in the second, and that gain is counted. One that runs out of steps may have up to 50 meV left. The size correction (after Kumagai and Oba) uses a static permittivity of 8.8 to 15.3 by axis.", "The remaining notes are on the crystal's structure and ground state.", "The gap in r²SCAN is typically 20 to 30% too narrow, by our tests."], "caution": "Some of these results are doubtful; see the notes after them.", "values": {"host_band_gap_eV": 6.59, "stable_charges": [1, 0], "further_charges_may_be_stable": true, "transition_levels": [{"charges": "+1/0", "above_valence_band_eV": 5.1, "below_conduction_band_eV": 1.5, "kind": "electron localised at the defect"}], "formation_energy_with_fermi_level_at_valence_band_top_eV": {"+1": -4.07, "0": 1.03}, "formation_energy_with_fermi_level_in_mid_gap_eV": -0.77, "growth_for_these_energies": {"favours_the_defect": "most", "chemical_potentials_from_elements_at_0_K_eV": {"Tm": -3.33, "Ca": -2.44}, "in_equilibrium_with": ["the phases into which the crystal would decompose, in its place", "solid CaSiO₃ from the Materials Project", "solid ZrSiO₄ from the Materials Project", "solid ZrSi from the Materials Project", "solid Tm₂Si₂O₇ from the Materials Project"]}, "unpaired_electrons_outside_4f_shells": {"+1": 0, "0": 1}, "capture_of_a_carrier": {"charge_before": 0, "captures": "hole", "zero_phonon_line_eV": 5.1, "relaxation_energy_eV": 1.1, "mean_phonon_energy_meV": 86, "huang_rhys_factor": 12.8, "classical_barrier_to_nonradiative_capture_eV": 3.62, "emission_peak_if_radiative_eV": 4.0, "emission_width_at_300_K_eV": 0.75}}, "structure": {"cell": {"a": 6.855, "b": 8.675, "c": 4.69, "beta": 101.52}, "sites": [["Ca", "2a", 0, 0, 0], ["Zr", "2a", 0, 0.6084, 0], ["Si", "4c", 0.2132, 0.2858, 0.4186], ["O", "2b", 0, 0.2338, 0.5], ["O", "4c", 0.1247, 0.7929, 0.2802], ["O", "4c", 0.1909, 0.4469, 0.2366], ["O", "4c", 0.235, 0.6464, 0.7872]], "relaxed_in": "r²SCAN", "starting_structure": "a measured one from the Crystallography Open Database"}, "ground_state": {"method": "r²SCAN", "program": "our DFT code", "energy_above_hull_meV_per_atom": 9, "magnetic_order": "none"}, "notes_on_the_results": {"notes": ["Aligned by the mean electrostatic potential, HSE06's valence-band top lies 0.82 eV below r²SCAN's, and its conduction-band bottom 0.42 eV above r²SCAN's, whose gap is 5.36 eV with the supercell's settings. Unless it is said below, a deep level stays put while those edges move, so its depth changes by that edge's shift.", "At the level (+1/0) the electron is localised on a single Zr (one with 6 O neighbours). Its energy is taken from the orbital that it fills, in the distorted cell with that orbital empty, since r²SCAN would spread it out, and moves with the conduction-band bottom from r²SCAN to HSE06. It isn't known whether the defect can turn negative, since no starting structure put a second electron into the first one's distortion.", "At a charge of +1, it has 6 O at 2.18 to 2.42 Å, where Ca had 6 O at 2.28 to 2.62 Å. At a charge of 0 the defect has the localised electron. 84% of its orbital is on one Zr. The Zr's 6 bonds to O, of 2.05 to 2.21 Å, lengthen by between 0.04 and 0.13 Å.", "These energies put the crystal 9 meV per atom above its competing phases of other formulas, which is within the functional's error, so it is taken as level with them, which narrows the chemical potentials' range or fixes them.", "At a charge of 0 the defect can capture a hole from the valence-band top, which frees 5.10 eV. The atoms then move, by 2.1 amu^½ Å in mass-weighted distance, and give 1.10 eV to phonons, so the emission peaks at 4.00 eV. Of that relaxation, 0.39 eV is the correction for the cell's size, mostly for the ions' polarisation beyond it. The motion and its forces are only those within the cell. By the forces that set off that motion, the phonons' mean energy is 86 meV, and so the Huang–Rhys factor is 13. That makes the band 0.72 eV wide at half its height in the cold, and 0.75 eV at 300 K. The two states' parabolas cross 3.6 eV up, which is the classical barrier to capture without light. Any error in HSE06's gap passes into these energies. Stiff modes rule the phonons' mean energy, so the Huang–Rhys factor is a lower bound. This isn't the light of a transition within Tm's own d or f shells, which wasn't calculated. The hole is taken from its band's edge, though by this method it first traps itself in this crystal, by 0.98 eV, which would lower the zero-phonon line by as much. In our tests in GaN, this method's emission peaks were 0.15 to 0.9 eV too low.", "The 4f electrons of Tm are held in the core, so any band edge, level or trapping that they would bring is left out. At a charge of −1 the extra electrons spread widely from each of the search's usual starting structures that settled in PBEsol, whose conduction band lies too low. So four distorted starting structures were relaxed again at a k-point where that band lies 0.09 eV higher. None gave a settled structure with those electrons localised in the gap. A DX centre isn't ruled out.", "By this method an electron also traps itself in the perfect crystal, by 0.90 eV, so no more than the rest of its depth binds it to the defect.", "O₂ is taken as no richer than at 1000 K and 1 bar, and all else is at 0 K. With the Fermi level less than 4.07 eV above the valence-band top its energy is below zero, so it would form until it had pushed the Fermi level back.", "Only the nearest neighbours are listed, so longer bonds may be left out. HSE06 often makes so wide a gap too narrow, by a few tenths of an eV or, in the widest, by over 2 eV, so levels may lie further from one edge or both than is given, and one just inside the true gap may be missed. The edges' error also passes into the formation energies of charged states, and of those with a shallow or localised carrier."]}, "run_times": {"this_property": ["Our DFT code, r²SCAN single point (11 atoms, 75 k-points): 9 s on 4 vCPUs (AMD EPYC).", "Our DFT code, HSE06 single point with band energies (11 atoms, 36 k-points, bands at 3 k-points): 34 s on 16 vCPUs (AMD EPYC).", "Our DFT code, r²SCAN single point with band energies (11 atoms, 144 k-points, bands at 4 k-points): 11 s on 4 vCPUs (AMD EPYC).", "Our DFT code, r²SCAN DFPT Γ-point phonons, permittivity and Born charges with their ground state (11 atoms, 75 k-points, further k-points of its own for the field's response): 24 s on 16 vCPUs (AMD EPYC).", "pydefect, finite-size charge corrections, 17 runs: 2 to 4 s each on 4 vCPUs (AMD EPYC), summing to 40 s.", "Its runs, timed or not, include those on the perfect crystal, and any on an element, but not those behind its hull of competing phases."]}}